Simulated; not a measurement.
{"material": "amorphous Sb₁₅Te₈₅", "nominal_atomic_percent": {"Sb": 15.0, "Te": 85.0}, "how_its_cells_were_made": "A learned potential (a NEP) cooled 6 melts of about 100 atoms (starting temperature 1200 K) at 0.7 to 6.3 K/ps, under 0.3 GPa, and another, PET-MAD, annealed them. VASP, in r²SCAN+rVV10 without spin, then relaxed each glass's atoms and volume at 0 K. The melts were cooled under a load, which was chosen to bring six trial glasses near their measured densities. So fast a quench leaves more disorder than a real glass has, and the composition may really crystallise or unmix.", "cell": "Number 1 of 6. One cell's values scatter about the glass's.", "atoms_in_the_cell": {"Sb": 16, "Te": 88}, "structure": {"method": "A learned potential's quench, last relaxed in r²SCAN+rVV10 by our DFT code.", "cubic_cell_side_angstrom": 15.506, "positions_angstrom": {"Sb": [[5.35, 1.22, 2.18], [9.41, 14.01, 1.38], [5.49, 13.29, 0.02], [13.53, 2.13, 12.68], [10.41, 10.52, 11.62], [6.48, 8.09, 10.37], [2.4, 12.81, 8.01], [1.95, 12.38, 15.2], [1.87, 10.09, 11.91], [5.64, 5.1, 3.53], [0.43, 5.45, 11.36], [12.82, 1.29, 2.45], [1.86, 3.45, 3.22], [4.64, 2.22, 6.29], [5.28, 12.62, 11.02], [8.98, 9.18, 5.99]], "Te": [[10.7, 13.71, 5.2], [4.65, 14.91, 9.3], [1.46, 7.09, 7.98], [9.24, 7.81, 9.66], [7.63, 10.44, 12.48], [15.25, 8.11, 9.93], [4.27, 12.78, 5.83], [9.77, 3.72, 11.13], [0.42, 9.99, 14.76], [10.06, 0.56, 3.27], [3.39, 0.66, 4.17], [12.67, 0.29, 10.56], [14.78, 6.86, 13.6], [7.98, 1.25, 8.98], [10.01, 2.05, 7.23], [0.85, 14.33, 2.49], [12.41, 3.02, 5.0], [0.27, 1.66, 1.09], [8.98, 5.65, 12.87], [0.34, 11.18, 6.8], [1.51, 11.62, 3.69], [6.27, 5.99, 12.31], [7.95, 10.7, 15.21], [13.9, 14.03, 3.9], [7.07, 14.33, 13.17], [11.19, 8.99, 14.02], [13.53, 11.35, 13.88], [2.3, 9.18, 5.15], [12.94, 7.58, 1.33], [5.8, 1.06, 12.18], [3.58, 10.64, 9.47], [1.68, 3.35, 8.87], [13.38, 4.24, 10.82], [10.76, 12.78, 13.32], [3.06, 14.42, 11.97], [4.06, 3.66, 10.33], [6.19, 4.16, 8.6], [9.71, 5.28, 8.72], [6.61, 15.08, 7.2], [3.45, 11.07, 1.74], [7.99, 5.05, 1.54], [4.41, 7.65, 2.6], [8.24, 1.5, 0.15], [12.45, 14.93, 0.06], [1.2, 6.17, 2.31], [15.1, 6.59, 5.86], [9.52, 5.21, 3.83], [11.0, 11.33, 6.89], [12.91, 8.74, 8.56], [0.72, 1.23, 12.36], [11.01, 8.11, 4.23], [5.51, 7.45, 0.1], [14.8, 3.87, 15.08], [13.15, 9.78, 4.98], [15.04, 3.02, 5.85], [0.59, 0.75, 9.15], [8.24, 7.88, 0.58], [13.19, 12.64, 1.5], [9.48, 12.45, 9.06], [6.89, 2.52, 4.65], [6.77, 13.87, 2.53], [10.22, 11.57, 2.72], [4.86, 10.11, 5.8], [2.44, 6.69, 14.42], [0.45, 0.4, 6.31], [10.28, 15.01, 11.68], [14.15, 13.17, 8.0], [0.74, 12.93, 11.21], [14.52, 9.59, 2.46], [5.34, 6.79, 8.02], [3.2, 7.34, 11.82], [3.67, 15.43, 0.13], [14.84, 13.88, 13.51], [14.02, 5.57, 2.93], [1.8, 3.77, 13.48], [6.41, 2.91, 14.23], [3.42, 4.78, 5.46], [7.58, 6.36, 5.6], [12.16, 6.75, 12.53], [4.04, 3.74, 1.38], [7.75, 10.75, 4.02], [3.98, 10.91, 13.61], [11.68, 15.29, 7.38], [7.09, 11.15, 8.81], [13.43, 11.66, 10.2], [11.91, 3.58, 0.76], [10.68, 1.99, 14.25], [12.82, 6.14, 7.41]]}}, "density": {"method": "The volume that VASP's r²SCAN+rVV10 gave after the learned potential's quench.", "known_error": "It was about 4% under the measured density in 32 chalcogenide glasses and films.", "g_per_cm3": 5.87}, "thermal_conductivity": {"method": "Calculated by the harmonic theory of Allen and Feldman, in r²SCAN+rVV10 without spin, by our plane-wave PAW DFT code. That relaxed the cell's atoms again at its volume, to 0.003 eV/Å, and found its force constants by perturbation theory, at 300 eV and Γ. They were interpolated to 4×4×4 wavevectors. The long-ranged forces of the Born charges are left out in this cell, where the filled and empty levels at that k-point, which may be a defect's, lie within 0.5 eV, and the levels there are smeared by 0.05 eV. A mode's diffusivity sums its couplings to the others by the heat flux, and we gave that sum's delta function a Gaussian's standard deviation of 0.24 meV, which is four spacings of the lower half of the modes. The modes have Bose–Einstein statistics, and the structure is frozen at every temperature. Anharmonicity, the long free paths of sound waves, any electrons' heat and a film's interfaces are left out.", "known_error": "It usually reads low, and it failed its check on changes. For about 35 chalcogenide glasses and films at room temperature, it gave a median of about 0.75 of the measured value, and 0.6 to 1.15 for eight in ten. Most bulk selenides read about 0.7, as did Ge₂Sb₂Te₅, the best-measured film, while one laboratory's films and two Te-rich glasses mostly read high. It followed the changes among bulk Ge–Ga–Se glasses, but among like tellurides it did worse than assuming none. Other temperatures are unchecked, and many such glasses soften or crystallise below 600 K.", "at_300_k_w_per_m_k": 0.151, "along_x_y_and_z_at_300_k_w_per_m_k": [0.157, 0.152, 0.144], "by_temperature_w_per_m_k": {"100 K": 0.142, "150 K": 0.147, "200 K": 0.149, "250 K": 0.15, "300 K": 0.151, "400 K": 0.151, "500 K": 0.152, "600 K": 0.152}}, "notes_on_the_results": {"remarks": ["3 of the 6 melts showed Bragg peaks at first, and ended amorphous only when cooled again, faster."]}, "run_times": ["r²SCAN+rVV10 relaxation, perturbation theory and Allen–Feldman sums in our DFT code (104 atoms): 3,682 s on 16 vCPUs (AMD EPYC)."]}